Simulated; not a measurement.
{"fragment": "H2", "formula": "H2", "covered_by": "N(CH3)2*, 3 in the cell, or 2.7 a nm²", "face": "Mo(110)", "about": "Part of a network of reactions for the thermal atomic layer deposition of Mo on itself. The slab was cut from the crystal at rev-vdW-DF2's lattice (a = 3.149 Å), and is 6.7 Å thick, with its lowest 50% of atoms held. In rev-vdW-DF2's tests of this slab with Cl, CO and an adatom, a finer k-mesh than the energies' moved an energy of adsorption by up to 0.03 eV (1.5%), a wider cell (where the site was the same) by 0.02 eV (0.8%), and more held layers by 0.02 eV (0.9%), where the percentages are of those energies' mean size. ", "method": "Plane-wave PAW DFT in our DFT code. rev-vdW-DF2 made the structures and vibrations, from starts that learned potentials proposed, and r²SCAN+rVV10, optB88-vdW and RPBE are single points on those structures. optB88-vdW is close kin to rev-vdW-DF2, so their agreement shows little. RPBE has no dispersion, so it binds large fragments too weakly, to the slab and to each other. A star marks what is adsorbed. Energies are electronic, with no zero-point energy unless they say so. PET-MAD ran with D3 dispersion. The slab is Mo64, with its lowest 32 atoms held, in a cell of 1.12 nm² by 22.5 Å, with a dipole correction. Its k-mesh is 2×2 shifted for structures and 3×3 for energies, which are extrapolated from a Gaussian smearing of 0.2 eV. Each energy had a search for lower electronic states. rev-vdW-DF2's also tested for a magnet, and the other methods have spin only where it found one. In a bond or a structure the slab's atoms are marked (s) and the layer's (l), and z is from the slab's highest atom under the layer alone. Atoms count as bonded within 1.22 times the sum of their covalent radii plus 0.1 Å, and hollows of different stacking aren't told apart. Wavenumbers are with the slab held still, so by the reduced mass the stretch of a bond to one of its atoms is too low, by up to about half where that atom is much the lighter. The layer is held still too, so the stretch of a heavy atom's bond to one of its light atoms can be several times too low. The layer's copies are spectators, and whatever the equation names is added to them. Every structure has that same count, which stay whole on the slab but are arranged anew, and its energy is taken against the layer alone, as its own search arranged it, which needn't be the lowest way. What is added can squeeze the spectators into the rest of a small cell, which can cost more than on a wide face at this coverage. Only a metal atom that is added, bare or in a complex, may bond to spectators, and not if one of its ligands is their like. Any other bond to one counts as another species, and so as another step. Whether such a layer would form, or last at a process's temperature, isn't tested here.", "the_layer_alone_in_rev-vdW-DF2": {"copies_by_their_bonds": {"N to 2 Mo": 3}}, "known_errors": ["Against 9 binding energies of H, O and small molecules on Ru, Rh and Ir, derived from measurements, the mean absolute error was 0.33 eV (29% of the mean size) in rev-vdW-DF2, 0.49 (43%) in r²SCAN+rVV10, 0.33 (29%) in optB88-vdW and 0.29 (25%) in RPBE. In rev-vdW-DF2, all of them were too strong. RPBE's error is mostly that of NH₃ and two alkanes, which it binds too weakly or not at all. In rev-vdW-DF2, 7 differences between them of over 0.2 eV (0.61 on average) were 25% off, and 100% had the right sign. So rev-vdW-DF2 missed our pass mark (0.2 eV and 25%, with differences under 50% off and 85% right in sign). Trends between faces are barely tested. No measured case had a halogen, a precursor or a large ligand, or was on Mo or a compound.", "That check is of clean faces. Among spectators only two values were checked, water's binding among O on Ru and CO's barrier to burning among O on Rh (with 0.44 of a layer, against the measured 0.5), and the mean absolute error was 0.18 eV (20% of the mean size) in rev-vdW-DF2, 0.33 (37%) in r²SCAN+rVV10, 0.18 (21%) in optB88-vdW and 0.27 (30%) in RPBE. These are too few for a pass.", "A lower arrangement may exist. A fragment that is no step's reactant has seldom had such a start.", "Of 161 random states and tops on covered faces, a search twice as long from another seed found one lower by over 0.1 eV for 29 (18%), by 1.12 eV at most, and only a higher one for 25. It found one for 1 of the 2 that had none.", "In 14 random cases with no spin in the narrower cells, VASP's r²SCAN+rVV10 gave the saddles' heights over their two ends within 0.008 eV of this program's on average (1.0% of their mean size), and 0.04 eV at worst."], "search": "The learned potential PET-MAD relaxed 56 starts, and then 32 changes to the lowest. The starts brought the free molecule down onto the layer or into a hole in it, or took its poses from the clean face, so a lower form may lie behind a barrier. Some were set aside, as it broke up (3 starts). Another learned potential relaxed the lowest again. DFT relaxed 6 of the proposed structures.", "reaction": "H2(g) → H2*", "its_energy_eV": {"covered": {"rev-vdW-DF2": -0.4, "r²SCAN+rVV10": -0.5, "optB88-vdW": -0.35, "RPBE": -0.18, "range": "0.32 eV, 90% of their mean size (0.15 eV without RPBE)", "signs": "agree"}, "clean": {"rev-vdW-DF2": -0.4, "r²SCAN+rVV10": -0.49, "optB88-vdW": -0.35, "RPBE": -0.21}}, "rise_from_the_clean_face_eV": {"rev-vdW-DF2": 0.0, "r²SCAN+rVV10": -0.01, "optB88-vdW": 0.0, "RPBE": 0.03, "range": "0.04 eV, of values near zero (0.01 eV without RPBE)", "signs": "too near zero to tell"}, "entrance": "PET-MAD pressed the molecule through the layer onto the slab and lifted it off in several ways, and DFT relaxed only the highest point of the lowest one or two, with the height of its centre held and springs that keep its bonds from stretching far, which can raise it. A point whose layer then moved by over 0.8 Å is passed over, so the easiest way in may be lower. It lay 4.5 Å from the slab, and at -0.05 eV against the free molecule in rev-vdW-DF2. So no clear barrier over the gas was seen, but the potential may hide one further in.", "in_rev-vdW-DF2": {"bonded": "H to 1 Mo (×2)", "bonded_on_the_clean_face": "H to 1 Mo (×2)", "bonds_to_the_slab_Å": {"H1–Mo(s)": [1.88], "H2–Mo(s)": [1.89]}, "own_bonds_Å": {"H1–H2": 0.9}, "bader_charge_e": -0.21, "bader_charges_e": {"H1": -0.1, "H2": -0.1}, "work_function_eV": {"the_layer_alone": 3.48, "with_it": 3.42}, "wavenumbers_cm-1": "198 265 345 837 1560 2267", "to_the_nearest_spectators_Å": ["H2–H(l) 2.72", "H1–H(l) 3.08", "H1–H(l) 3.35"], "structure_Å": "H1 0.00 0.00 1.82; H2 0.57 -0.69 1.74; Mo(s) 0.08 -0.29 -0.04; H(l) 3.14 0.15 2.09; H(l) -2.96 -0.81 2.10; H(l) -2.04 2.22 3.29"}, "doubts": ["Some of these results are doubtful; see the notes after them."], "notes_on_the_results": {"doubts": ["In rev-vdW-DF2 1 of 6 starts of H2* didn't stay as they were. The lowest of those became 2 H*, 1.15 eV below the given state, which may be short-lived.", "On PET-MAD 17 of 40 starts of H2* on the clean face broke up, so it may split as it lands. Its state is only the lowest that stayed whole."]}, "run_times": ["a search for a fragment's layers with the learned potential PET-MAD (136 atoms): 2,316 s on 16 vCPUs (AMD EPYC).", "anneals by molecular dynamics, and relaxations with a learned potential, and not DFT (91 atoms): 99 s on one shared H100.", "relaxations with a learned potential, and not DFT, 2 runs (91 to 93 atoms): 2 s each on one shared H100.", "rev-vdW-DF2 relaxation of a slab in our DFT code, 10 runs (91 to 93 atoms): 76 to 868 s each on 16 vCPUs (AMD EPYC, Intel Xeon).", "rev-vdW-DF2 single point on a slab in our DFT code, with a search for lower electronic states, 6 runs (91 to 93 atoms): 29 to 1,010 s each on 16 vCPUs (AMD EPYC, Intel Xeon).", "a search for a fragment's poses with the learned potential PET-MAD (66 atoms): 113 s on 16 vCPUs (AMD EPYC).", "a search for a fragment's poses among spectators with the learned potential PET-MAD (93 atoms): 733 s on 16 vCPUs (Intel Xeon).", "r²SCAN+rVV10 single point on a slab in our DFT code, with a search for lower electronic states, 4 runs (91 to 93 atoms): 138 to 415 s each on 16 vCPUs (AMD EPYC, Intel Xeon).", "optB88-vdW single point on a slab in our DFT code, with a search for lower electronic states, 4 runs (91 to 93 atoms): 51 to 137 s each on 16 vCPUs (AMD EPYC, Intel Xeon).", "RPBE single point on a slab in our DFT code, with a search for lower electronic states, 4 runs (91 to 93 atoms): 36 to 125 s each on 16 vCPUs (AMD EPYC, Intel Xeon).", "rev-vdW-DF2 force constants of an adsorbate by finite differences in our DFT code (93 atoms): 176 s on 16 vCPUs (AMD EPYC).", "rev-vdW-DF2 relaxation with a molecule's height held in our DFT code, with the learned potential PET-MAD choosing the steps, 2 runs (93 atoms): 185 to 242 s each on 16 vCPUs (AMD EPYC, Intel Xeon)."]}